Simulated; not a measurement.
{"material": "BiTeI (Te–Bi–I from the bottom) on BiTeI (I–Bi–Te from the bottom), parallel", "series": ["One layer on BiTeI (I–Bi–Te from the bottom), parallel, on a common lattice: the upper layer changes", "BiTeI (Te–Bi–I from the bottom) on one layer, parallel, on a common lattice: the lower layer changes", "Bilayers of one compound, octahedral (T), with a centre of inversion: the compound changes"], "method": "Plane-wave PAW DFT in VASP, with static nuclei and a dipole correction, for a free-standing stack. It's relaxed in r²SCAN+rVV10 at 380 eV and 9×9 k-points, and again in each of rev-vdW-DF2, optB86b-vdW and LDA, on that method's own lattice. The lattice is the lone layer's. HSE06-D3(BJ) gives single points on the r²SCAN+rVV10 structures, at 350 eV and 6×6 k-points. Levels are generalised Kohn–Sham ones, on the mesh and the lines of symmetry, or for HSE06 on its mesh and at the main method's edges and valleys. Spin–orbit coupling is left out unless it's named, and starts with spin were tried in r²SCAN+rVV10. Each layer's type of structure is assumed, and it may never have been made in that form. The whole upper layer is shifted along the cell's long diagonal, and at each shift only its mean place in the plane is held. Each stacking keeps its symmetry, which in the hollows is threefold. Barriers and stresses are read from a Fourier series through those energies and slopes. Real bilayers switch by moving their walls, so the barrier gives no coercive field. The FFT grids are set by hand, so that compared runs share them, and VASP warns wherever one is under its accurate size.", "definitions": "In the eclipsed stacking the facing anions lie over each other, and the hollow ones are a third and two thirds of the cell's long diagonal from it. A stacking's letters are its planes' sites from the bottom, with capitals for the anions and a space between layers. Two layers are parallel if the sites run the same way from the first plane of each to its second. The binding energy is against the layers alone on the same lattice, per area of one interface, and a spacing is between the facing planes of atoms.", "known_errors": ["Against measurements, r²SCAN+rVV10's mean absolute error, as a share of their mean, is 16% for the steps of BN's and four dichalcogenides' parallel stacks of 2 to 6 layers (chiefly Wang et al., arXiv:2108.07659, and Cao et al., arXiv:2407.20303; 14 values, mostly too low; 18% in changes between like cases, with 13 of 16 the right way; mark met); 2.8% for a BN bilayer's steps up to 1.7 GPa (arXiv:2609.30491; 5 values, mostly too high; 13% in changes between like cases, with 10 of 10 the right way; mark met); 6% for the splittings at K between the layers of WSe₂ (2 values; 36% in changes between like cases, with 1 of 1 the right way; mark met); 7% for bilayers' shear modes (10 values, mostly too low; 29% in changes between like cases, with 4 of 4 the right way; mark met); 6% for their breathing modes (7 values, mostly too low; 48% in changes between like cases, with 5 of 5 the right way; mark met); 51% for a shear wall's width in WS₂ (Weston et al., arXiv:1911.12664, who don't define it; 1 value, too high; mark missed); 0.3% for hexagonal layers' lattice constants, against their bulk crystals' (11 values, mostly too high; 2.2% in changes between like cases, with 53 of 53 the right way; mark met); 1.6% for the distances between layers' middles, against their bulk crystals' (13 values, mostly too high; 3.4% in changes between like cases, with 67 of 67 the right way; mark met). The marks are our own, and were set beforehand.", "Barriers and binding energies weren't checked against measurements. In an early sample of these bilayers, the bridge's energy differs from the RPA's by 6% (40 cases, and 30% at worst) in r²SCAN+rVV10, and by 77% (40 cases, mostly above, and 124% at worst) in HSE06-D3(BJ). Neither the RPA nor HSE06-D3(BJ) has its own spacings, on which that energy depends steeply.", "The LDA has no long-range dispersion. Its binding energies in an early sample of bilayers differ from r²SCAN+rVV10's by 34% (144 cases, mostly below, and 50% at worst).", "In an early sample, Quantum ESPRESSO differs from VASP by 7% (47 cases, mostly below, and at worst −9.9 against +1.9 mV) in the step, and 11% (56 cases, mostly below, and 18% at worst) in the bridge's energy. Each such percentage is the sum of the differences' sizes over the sum of the values'. A later case can differ by more than the sample's worst.", "A Janus layer's own step differs between the codes through Quantum ESPRESSO's potentials, which were made for PBE. In one MoSSe layer its step is 11% under VASP's with PseudoDojo's and 5% over with SG15's, while harder potentials move VASP's by under 2%.", "Band edges and gaps weren't checked against measurements. These methods' gaps, HSE06's included, are usually under a free layer's quasiparticle gap.", "That coupling would move an edge on those atoms by tenths of an eV, and usually narrow the gap."], "layers_from_the_bottom": [{"layer": "BiTeI (I–Bi–Te from the bottom)", "structure": "octahedral (T)", "r²SCAN+rVV10": {"own_lattice_constant_A": 4.352, "strain_percent": 0.0, "size_of_its_own_step_V": 0.38}}, {"layer": "BiTeI (Te–Bi–I from the bottom)", "structure": "octahedral (T)", "r²SCAN+rVV10": {"own_lattice_constant_A": 4.352, "strain_percent": 0.0, "size_of_its_own_step_V": 0.38}}], "symmetry": "The pair has a centre of inversion at every shift, so no stacking has a dipole, and it isn't a sliding ferroelectric.", "lattice_constant_A": {"r²SCAN+rVV10": 4.352, "rev-vdW-DF2": 4.354, "optB86b-vdW": 4.341, "LDA": 4.281}, "binding_energy_in_the_lower_hollow_meV_per_A2": {"r²SCAN+rVV10": 15.55, "LDA": 15.24}, "stackings": {"first hollow": {"sites": "AcB CbA", "spacing_A": {"r²SCAN+rVV10": 3.337, "rev-vdW-DF2": 3.21, "optB86b-vdW": 3.207, "LDA": 3.047}, "upward_force_left_on_the_upper_layer_eV_per_A_per_cell": {"HSE06-D3(BJ)": -0.146}, "shear_mode_of_rigid_layers_per_cm": {"r²SCAN+rVV10": 10.3, "optB86b-vdW": 10.7, "LDA": 11.4}, "breathing_mode_of_rigid_layers_per_cm": {"r²SCAN+rVV10": 21.4, "rev-vdW-DF2": 22.2, "optB86b-vdW": 22.3, "LDA": 25.0}, "gap_eV": {"r²SCAN+rVV10": 1.518, "rev-vdW-DF2": 1.192, "optB86b-vdW": 1.226, "LDA": 1.078, "HSE06": 1.756}, "valence_and_conduction_edges_against_the_vacuum_above_eV": {"r²SCAN+rVV10": [-5.846, -4.329], "rev-vdW-DF2": [-5.751, -4.559], "optB86b-vdW": [-5.7, -4.474], "LDA": [-5.565, -4.487], "HSE06": [-6.061, -4.305]}, "their_places": {"r²SCAN+rVV10": ["Γ, with 50% and 50% on the layers from the bottom", "Γ, with 50% and 50% on the layers from the bottom"], "HSE06": ["Γ, with 50% and 50% on the layers from the bottom", "Γ, with 50% and 50% on the layers from the bottom"]}}, "second hollow": {"sites": "AcB AcB", "energy_over_the_first_hollow_meV_per_cell": {"r²SCAN+rVV10": -16.88, "LDA": -51.5, "HSE06-D3(BJ)": -52.61}, "spacing_A": {"r²SCAN+rVV10": 3.145, "rev-vdW-DF2": 2.939, "optB86b-vdW": 2.943, "LDA": 2.731}, "upward_force_left_on_the_upper_layer_eV_per_A_per_cell": {"HSE06-D3(BJ)": -0.182}, "shear_mode_of_rigid_layers_per_cm": {"r²SCAN+rVV10": 14.1, "optB86b-vdW": 16.6, "LDA": 20.5}, "breathing_mode_of_rigid_layers_per_cm": {"r²SCAN+rVV10": 20.1, "rev-vdW-DF2": 21.5, "optB86b-vdW": 21.5, "LDA": 26.1}, "gap_eV": {"r²SCAN+rVV10": 1.376, "rev-vdW-DF2": 1.017, "optB86b-vdW": 1.052, "LDA": 0.885, "HSE06": 1.608}, "valence_and_conduction_edges_against_the_vacuum_above_eV": {"r²SCAN+rVV10": [-5.735, -4.359], "rev-vdW-DF2": [-5.614, -4.597], "optB86b-vdW": [-5.562, -4.511], "LDA": [-5.422, -4.537], "HSE06": [-5.942, -4.334]}, "their_places": {"r²SCAN+rVV10": ["Γ, with 50% and 50% on the layers from the bottom", "Γ, with 50% and 50% on the layers from the bottom"], "HSE06": ["Γ, with 50% and 50% on the layers from the bottom", "Γ, with 50% and 50% on the layers from the bottom"]}}, "bridge": {"sites": "midway between the hollows", "energy_over_the_first_hollow_meV_per_cell": {"r²SCAN+rVV10": 15.13, "LDA": 10.21, "HSE06-D3(BJ)": 19.37}, "spacing_A": {"r²SCAN+rVV10": 3.409, "LDA": 3.08}, "upward_force_left_on_the_upper_layer_eV_per_A_per_cell": {"HSE06-D3(BJ)": -0.15}}, "eclipsed": {"sites": "AcB BaC", "energy_over_the_first_hollow_meV_per_cell": {"r²SCAN+rVV10": 94.94, "LDA": 96.15, "HSE06-D3(BJ)": 166.83}, "spacing_A": {"r²SCAN+rVV10": 4.085, "rev-vdW-DF2": 3.965, "optB86b-vdW": 3.954, "LDA": 3.824}, "upward_force_left_on_the_upper_layer_eV_per_A_per_cell": {"HSE06-D3(BJ)": -0.103}}}, "sliding_between_the_hollows": {"methods_agree_on_the_lower_hollow": "yes", "barrier_from_the_lower_hollow_meV_per_cell": {"r²SCAN+rVV10": 32.29, "LDA": 63.97}, "barrier_from_the_lower_hollow_meV_per_A2": {"r²SCAN+rVV10": 1.968, "LDA": 4.03}, "barrier_from_the_higher_hollow_meV_per_cell": {"r²SCAN+rVV10": 15.41, "LDA": 12.48}, "largest_shear_stress_out_of_the_lower_hollow_MPa": {"r²SCAN+rVV10": 385.0, "LDA": 773.0}}, "r²SCAN+rVV10_along_the_long_diagonal": {"shift_from_the_eclipsed_stacking_A": [0.0, 1.256, 2.513, 3.141, 3.769, 4.397, 5.025, 6.282], "energy_meV_per_cell": [94.94, 60.65, 0.0, 9.86, 15.13, 1.06, -16.88, 60.19], "spacing_A": [4.085, 3.769, 3.337, 3.393, 3.409, 3.278, 3.145, 3.752]}, "r²SCAN+rVV10_structure_in_the_second_hollow": {"cell_A": [[3.7691, -2.1761, 0.0], [3.7691, 2.1761, 0.0], [0.0, 0.0, 25.0]], "fractional_positions": {"I": "0.6667 0.6667 0.2852; 0.0000 0.0000 0.7148", "Bi": "0.3333 0.3333 0.3683; 0.3333 0.3333 0.6317", "Te": "0.0000 0.0000 0.4371; 0.6667 0.6667 0.5629"}}, "run_times": ["r²SCAN+rVV10 relaxation in VASP, 6 runs (3 to 6 atoms): 69 to 395 s each on 8 vCPUs (AMD EPYC, Intel Xeon).", "r²SCAN+rVV10 relaxation in VASP, 6 runs (6 atoms): 275 to 450 s each on 16 vCPUs (AMD EPYC).", "r²SCAN+rVV10 single point and bands in VASP, 2 runs (6 atoms): 150 to 193 s each on 16 vCPUs (AMD EPYC, Intel Xeon).", "r²SCAN+rVV10 single points in VASP, 2 runs (6 atoms): 512 to 571 s each on 8 vCPUs (AMD EPYC).", "rev-vdW-DF2 relaxation in VASP, 10 runs (3 to 6 atoms): 40 to 368 s each on 8 vCPUs (AMD EPYC, Intel Xeon).", "rev-vdW-DF2 single point and bands in VASP, 2 runs (6 atoms): 114 to 144 s each on 8 vCPUs (AMD EPYC).", "rev-vdW-DF2 single point and bands with spin–orbit coupling in VASP, 2 runs (6 atoms): 440 to 456 s each on 16 vCPUs (AMD EPYC).", "rev-vdW-DF2 single points in VASP, 2 runs (6 atoms): 147 to 172 s each on 8 vCPUs (AMD EPYC).", "optB86b-vdW relaxation in VASP, 10 runs (3 to 6 atoms): 72 to 518 s each on 8 vCPUs (AMD EPYC, Intel Xeon).", "optB86b-vdW single point and bands in VASP, 2 runs (6 atoms): 93 to 130 s each on 8 vCPUs (AMD EPYC).", "optB86b-vdW single points in VASP, 2 runs (6 atoms): 181 to 221 s each on 8 vCPUs (AMD EPYC).", "LDA relaxation in VASP, 10 runs (3 to 6 atoms): 19 to 482 s each on 8 vCPUs (AMD EPYC).", "LDA single point and bands in VASP, 2 runs (6 atoms): 72 to 115 s each on 8 vCPUs (AMD EPYC).", "LDA single points in VASP, 2 runs (6 atoms): 174 to 199 s each on 8 vCPUs (AMD EPYC).", "HSE06-D3(BJ) single point in VASP, 4 runs (6 atoms): 210 to 439 s each on 32 vCPUs (AMD EPYC, Intel Xeon).", "r²SCAN+rVV10 single points with spin in VASP, 2 runs (6 atoms): 487 to 618 s each on 8 vCPUs (AMD EPYC).", "r²SCAN+rVV10 single points of the layers, together and alone, in VASP, 2 runs (6 atoms): 282 to 297 s each on 8 vCPUs (AMD EPYC, Intel Xeon)."]}